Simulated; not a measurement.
{"formula": "Zr2CuGa3", "space_group": "P6_3/mmc", "property": "electric field gradients and quadrupole couplings", "method": {"name": "r²SCAN", "program": "dft", "known_error": "In our tests on 74 crystals, none a known magnet or with a U, 83 quadrupole couplings lay typically 10% from the measured ones, but small ones can be far off, and in four salts with nearly degenerate d orbitals Fe's Mössbauer splittings were mostly 1.6 to 3 times too large."}, "notes": ["The gradients are for atoms at rest. Vzz is the tensor's principal value of largest size. A coupling is the size of eQVzz/h, for the isotope's tabulated quadrupole moment Q (Stone, IAEA, INDC(NDS)-0833, 2021).", "The gradients are those of the magnetic state, whose order, uneven filling of the orbitals or slight distortion can give a site a gradient or an asymmetry that the structure's symmetry forbids. Where it makes a site's atoms differ, the largest is given. An NQR line leaves out the hyperfine field of that order, which would split it."], "caution": "Some of these results are doubtful; see the notes after them.", "structure": {"cell": {"a": 5.272, "c": 8.198}, "sites": [["Zr", "4f", "1/3", "2/3", 0.0684], ["Cu", "2a", 0, 0, 0], ["Ga", "6h", 0.8303, 0.6606, 0.25]], "relaxed_in": "r²SCAN", "starting_structure": "a calculated one from the Alexandria database"}, "values": {"sites": {"Zr": {"Vzz_1e21_V_per_m2": 0.07, "asymmetry": 0.0, "isotope": "91Zr", "quadrupole_coupling_size_MHz": 0.317, "highest_NQR_line_MHz": 0.095}, "Cu": {"Vzz_1e21_V_per_m2": 2.4, "asymmetry": 0.0, "Vzz_axis": "along c", "isotope": "63Cu", "quadrupole_coupling_size_MHz": 12.8, "highest_NQR_line_MHz": 6.38}, "Ga": {"Vzz_1e21_V_per_m2": 5.76, "asymmetry": 0.79, "isotope": "69Ga", "quadrupole_coupling_size_MHz": 23.8, "highest_NQR_line_MHz": 13.1}}}, "ground_state": {"method": "r²SCAN", "program": "dft", "energy_above_hull_meV_per_atom": 52, "magnetic_order": "ferromagnetic", "kind_of_order_is_decided_in_this_method": false}, "notes_on_the_results": {"notes": ["By Löwdin's projections, Cu's d orbitals hold 9.68 electrons, and dxy + dx²−y² − (dxz + dyz)/2 − dz² is +0.01, with z along the axis of Vzz. These counts move charge from anions to cations, so they compare only between sites with like neighbours, and to about 0.03 electron. A positive imbalance makes Vzz more positive, but uneven p orbitals, which aren't counted, often outweigh it.", "At Zr and Ga, a coarser mesh of k-points may change the gradient by up to a quarter, or by 0.04 × 10²¹ V/m² where it is small.", "The remaining notes are on the crystal's structure and ground state.", "The crystal lies 52 meV per atom above another structure of this formula, one from the Materials Project in space group Cm.", "The magnetic order is undecided, since the lowest states are too close to rank with confidence. DFT often gives a metal weak moments that the real one lacks, so this one's may not be real."]}, "run_times": {"this_property": ["r²SCAN single point with electric field gradients, 3 runs (12 atoms, spin-polarised): from 61 s (600 k-points) to 7.0 min (1,152 k-points) on 16 vCPUs (Intel Xeon), summing to 12 min.", "r²SCAN single point, 2 runs (12 atoms, 600 k-points, spin-polarised): 44 to 87 s each on 16 vCPUs (Intel Xeon).", "Together these used 3.8 vCPU-hours."]}}